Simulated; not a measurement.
{"formula": "Cs2KCrH6", "space_group": "Fm-3m", "property": "band gap", "method": {"name": "HSE06, without phonons or spin–orbit coupling", "program": "dft", "known_error": "In our tests on 44 magnetic insulators of 3d metals, HSE06 missed the measured gap, mostly an edge of absorption, by 0.7 eV on average, and was usually too wide."}, "notes": ["Whether the gap is direct is judged in the zone of the magnetic cell, which is twice as large as the crystal's primitive cell and folds its bands.", "HSE06 can open a false gap in a magnetic chalcogenide, pnictide or intermetallic compound of V, Cr, Fe, Co or Ni that is really a metal, or make a real gap far too wide: in one of our tests three times the measured one.", "Excitations within a partly filled d shell can absorb light far below this gap.", "The remaining notes are on the crystal's structure and ground state.", "r²SCAN can choose the wrong magnetic order, or give one to a crystal that really has none."], "values": {"band_gap_eV": 4.82, "gap_type": "direct", "least_direct_gap_eV": 4.82}, "structure": {"cell": {"a": 8.924}, "sites": [["Cs", "8c", 0.25, 0.25, 0.25], ["K", "4a", 0, 0, 0], ["Cr", "4b", 0.5, 0.5, 0.5], ["H", "24e", 0.3023, 0, 0]], "relaxed_in": "r²SCAN", "starting_structure": "a calculated one from the Alexandria database"}, "ground_state": {"method": "r²SCAN", "program": "dft", "energy_above_hull_meV_per_atom": 0, "band_gap_eV": 3.33, "magnetic_order": "antiferromagnetic"}, "run_times": {"this_property": ["HSE06 single point with band energies (20 atoms, 25 k-points, bands at 3 k-points, spin-polarised): 22 s on 16 vCPUs (Intel Xeon)."]}}